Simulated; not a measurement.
{"formula": "MgAgGa2", "space_group": "I4/mmm", "property": "relaxed structure and formation energy", "method": {"name": "r²SCAN", "program": "dft", "known_error": "On alloys and other crystals with few anions or none in our tests, it missed measured formation enthalpies by 0.05 eV per atom and volumes by 1.5% on average. Its competing phases and elements may have used any of our builds. Put on one zero, their energies agreed within 0.13 meV per atom in nine of ten, but about one magnetic run in fifty ended in another state."}, "notes": ["A learned potential took the relaxation's first steps, and DFT finished it. No distortion of lower symmetry was looked for, except any that an order of spins or orbitals brings, so the crystal may be unstable against one.", "The hull is built from a list of measured and predicted phases of these elements, in the same method. Most of those were relaxed by a learned potential and then loosely by DFT, which in a few left the potential's cell as it was.", "In our tests the cohesive energies of 22 transition metals missed by 0.4 eV per atom on average, and a compound carries its elements' errors in proportion.", "The states at the Fermi level are averaged over about 0.1 eV.", "A label such as Ga1 counts that element's sites, in the structure's order.", "The formation energy is relative to hcp Mg, fcc Ag and α-Ga.", "Our list of phases has no other structure of this formula, so none was compared."], "structure": {"cell": {"a": 4.118, "c": 16.629}, "sites": [["Mg", "4e", 0, 0, 0.1259], ["Ag", "4d", 0, 0.5, 0.25], ["Ga", "4c", 0, 0.5, 0], ["Ga", "4e", 0, 0, 0.368]], "relaxed_in": "r²SCAN", "before_relaxation": {"source": "a calculated one from the Alexandria database", "space_group": "Fmmm", "cell": {"a": 5.811, "b": 6.126, "c": 16.496}, "sites": [["Mg", "8i", 0, 0, 0.1261], ["Ag", "8f", 0.25, 0.25, 0.25], ["Ga", "8e", 0.25, 0.25, 0], ["Ga", "8i", 0, 0, 0.3694]]}}, "values": {"formation_energy_eV_per_atom": -0.065, "energy_above_hull_meV_per_atom": 58, "cohesive_energy_eV_per_atom": 2.63, "band_gap_eV": 0.0, "states_at_fermi_level_per_eV_per_atom": 0.28, "unenhanced_sommerfeld_coefficient_mJ_per_K2_per_mol_of_atoms": 0.67, "density_g_per_cm3": 6.4, "volume_Å3_per_atom": 17.62, "magnetic_order": "none", "dimensions_of_bonding": 3, "is_polar": false, "nearest_neighbours_Å": {"Ag–Ga": 2.84, "Ga–Ga": 2.91, "Mg–Ga": 2.91}, "neighbours": {"Mg": "8 Ga (4 at 2.91 and 4 at 2.94 Å) and 4 Ag at 2.92 Å [cuboctahedron]", "Ag": "4 Ga at 2.84 Å, 4 Ag at 2.91 Å and 4 Mg at 2.92 Å [cuboctahedron]", "Ga1": "8 Ga (4 at 2.91 and 4 at 3.01 Å) and 4 Mg at 2.94 Å [cuboctahedron]", "Ga2": "4 Ag at 2.84 Å, 4 Mg at 2.91 Å and 4 Ga at 3.01 Å [cuboctahedron]"}, "lowest_mixture_of_other_formulas": [{"formula": "Mg2Ga5", "space_group": "I4/mmm", "share_of_atoms": 0.634, "formation_energy_eV_per_atom": -0.137, "structure_is_from": "the Materials Project"}, {"formula": "Mg2Ag6Ga", "space_group": "P4_2/mnm", "share_of_atoms": 0.309, "formation_energy_eV_per_atom": -0.114, "structure_is_from": "Alexandria"}, {"formula": "Ag7Ga2", "space_group": "P-62m", "share_of_atoms": 0.056, "formation_energy_eV_per_atom": -0.014, "structure_is_by_analogy": true}], "energy_above_that_mixture_meV_per_atom": 58}, "notes_on_the_results": {"notes": ["The crystal's relaxation began in space group Fmmm with 8 atoms in the primitive cell, and ended within 0.03 Å of the higher symmetry of space group I4/mmm.", "The relaxed crystal is itself among the listed phases, one from Alexandria.", "No moments survive from a start with parallel spins."]}, "run_times": {"relaxation_and_ground_state": ["The learned potential PET-MAD, first guess at the structure, which DFT may not use (8 atoms): 13 s on 4 vCPUs (Intel Xeon).", "r²SCAN single point, 4 runs (8 atoms): from 7 s (243 k-points, light settings) to 14 s (576 k-points) on 4 vCPUs (AMD EPYC), summing to 40 s.", "r²SCAN relaxation, 3 runs (8 atoms): from 7 s (576 k-points, 5 steps) to 11 s (243 k-points, 7 steps) on 16 vCPUs (AMD EPYC), summing to 29 s.", "r²SCAN single point with band energies (8 atoms, 400 k-points, bands at 157 k-points): 23 s on 4 vCPUs (AMD EPYC).", "Together these used 13 vCPU-minutes."]}}